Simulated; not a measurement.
{"formula": "Sr2La2MgMnO8", "space_group": "C2/m", "property": "magnetic ground state among collinear orders", "method": {"name": "r²SCAN+U (U = 1.7 eV on Mn)", "program": "dft", "known_error": "On oxides and halides with a U in our tests, it told rightly whether a magnet has a net moment or is an antiferromagnet in 158 of 184, missed measured ordered moments by 0.3 μB on average, and gave an order to 10 of 11 that really have none. Its competing phases and elements may have used one too. Put on one zero, their energies agreed within 0.13 meV per atom in nine of ten, but about one magnetic run in fifty ended in another state."}, "notes": ["The moments are spins alone, and a site's is that within a sphere whose radius is about 0.4 of its atom's shortest bond.", "In our tests on oxides, the gap in r²SCAN with a U missed measured ones by 0.5 eV on average, and was about as often too wide as too narrow."], "caution": "Some of these results are doubtful; see the notes after them.", "values": {"magnetic_order": "antiferromagnetic", "kind_of_order_is_decided_in_this_method": true, "net_moment_μB_per_formula_unit": 0.0, "site_moments_μB": {"Mn": [2.51, -2.51]}, "list_of_orders": [{"order": "the ground state's order (spins opposed in all of the Mn–Mn pairs at 3.82 Å, all at 3.84 Å and none at 11.58 Å)", "energy_meV_per_magnetic_atom": -33}, {"order": "spins opposed in all of the Mn–Mn pairs at 3.82 Å, all at 3.84 Å and all at 11.58 Å", "energy_meV_per_magnetic_atom": -33}, {"order": "spins opposed in none of the Mn–Mn pairs at 3.82 Å, all at 3.84 Å and all at 11.58 Å", "energy_meV_per_magnetic_atom": -21}, {"order": "spins opposed in none of the Mn–Mn pairs at 3.82 Å, all at 3.84 Å and none at 11.58 Å", "energy_meV_per_magnetic_atom": -21}, {"order": "parallel spins", "energy_meV_per_magnetic_atom": 0}]}, "structure": {"cell": {"a": 13.156, "b": 3.84, "c": 15.395, "beta": 107.35}, "sites": [["Sr", "4i", 0.355, 0, 0.2145], ["Sr", "4i", 0.3566, 0, 0.964], ["La", "4i", 0.3624, 0, 0.7122], ["La", "4i", 0.3632, 0, 0.4648], ["Mg", "4i", 0.0058, 0, 0.6286], ["Mn", "4i", 0.0027, 0, 0.8772], ["O", "2a", 0, 0, 0], ["O", "2c", 0, 0, 0.5], ["O", "4i", 0.0008, 0, 0.7579], ["O", "4i", 0.155, 0, 0.1672], ["O", "4i", 0.1564, 0, 0.9162], ["O", "4i", 0.1764, 0, 0.4157], ["O", "4i", 0.1769, 0, 0.6646], ["O", "4i", 0.4972, 0, 0.6273], ["O", "4i", 0.4992, 0, 0.8759]], "relaxed_in": "r²SCAN+U (U = 1.7 eV on Mn)", "starting_structure": "a calculated one from the Alexandria database"}, "ground_state": {"method": "r²SCAN+U", "program": "dft", "energy_above_hull_meV_per_atom": 24}, "notes_on_the_results": {"notes": ["By their coarse meshes of k-points, the list's energies can be several meV off.", "The crystal lies 24 meV per atom above another structure of this formula, one from the Materials Project in space group Pmm2.", "Spins are opposed in all of the Mn–Mn pairs at 3.80 Å and in all at 3.84 Å. The spins form (1 1 −1) layers 0.9 to 2.7 Å apart, two up and two down. The pairs that O bridges at over 140° are Mn–O–Mn at 3.80 Å (180°) and 3.84 Å (177°), all opposed.", "This is the lowest state found from 13 collinear starts. The list's distances and energies, per Mn, are from rougher runs with fewer k-points, on the structure relaxed from parallel spins. With the two compared states relaxed and with the full k-points, this state lies 35 meV per Mn below parallel spins. The list leaves out further states, from −15.1 up."]}}